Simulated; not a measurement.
{"material": "amorphous Ti₀.₇Ta₀.₃O₂.₁₅ on 4H-SiC", "family": "amorphous insulators on GaN and silicon carbide", "design": {"channel": "4H-SiC", "host": "Ti", "guest": "Ta", "share": 0.3, "nitrogen": 0}, "what": "one periodic stack of amorphous Ti₀.₇Ta₀.₃O₂.₁₅ and 4H-SiC(0001), with two interfaces", "formula": "Ta10Ti23C120H24O83Si120", "method": "Quenched from the melt with the learned potential PET-MAD, and partly relaxed in r²SCAN with the channel's inner planes held. The barriers use this stack's line-up, HSE06 edges for the channel, and dielectric-dependent PBE0 edges for the vibrating glass. The channel is two mirrored halves, whose backs are capped with hydrogen and face each other across a gap.", "check_against_measurements": {"summary": "Barriers for holes were compared with 18 photoemission values from three groups, mostly of simple oxides on GaN. A change of insulator within one group's values was 0.63 eV off, against 1.03 eV for predicting no change, but among the metal oxides alone it was hardly better than predicting no change. Barriers for electrons failed the same check (1.6 eV off, no better than no change), and oxynitrides, the interface's own dipole and the other properties are unchecked.", "properties": {"barrier for holes": {"bar": "missed, with an error in a change of 0.63 eV, where 0.5 was allowed and predicting no change gives 1.03", "least_change_taken_as_resolved": "0.65 eV"}}, "failed": {"barrier for electrons": "an error in a change of 1.63 eV, against a bar of 0.50 and 1.60 for predicting no change"}}, "known_limit": "Against 12 measured cases on GaN and SiC, ten of this method's conduction edges were within about 0.8 eV, as often high as low. MgO's was about 3 eV too low, and that of an oxide of Al and Ti 1.5 eV too high. So a change in the barrier for electrons between insulators was no better than predicting none.", "caveats": ["By our own rule, a cell is partly crystallised if its cations' strongest Bragg peak is over half a perfect crystal's. Glassy ones have 0.15 to 0.4 of it, and some lie between.", "The hybrid's gaps of these glasses can miss those of real films by about 2 eV either way. Silica's is 9.9 eV against a measured 8.9 (Afanas'ev and Stesmans, 2000), and MgO's barriers on GaN are 2.3 eV for holes and 0.1 for electrons, against a measured 1.2 and 2.8 (Supardan and colleagues, 2019)."], "quench_ps": 13.8, "partly_crystallised": false, "strongest_bragg_peak_of_the_cations": 0.276, "barriers_ev": {"electrons": -0.324, "holes": 2.064}, "r2scan_gap_at_one_k_point_ev": 1.659, "largest_force_left_ev_angstrom": 0.109, "structure_from_learned_potential": {"lattice_angstrom": [[9.228, 5.328, 0.0], [-9.228, 5.328, 0.0], [0.0, 0.0, 45.773]], "sites_fractional": [["Si", 0.9991, 0.5002, 0.5969], ["Si", 0.1625, 0.8327, 0.5978], ["Si", 0.0033, 0.0083, 0.5992], ["Si", 0.165, 0.3358, 0.5977], ["Si", 0.3282, 0.6647, 0.5996], ["Si", 0.3312, 0.1669, 0.5982], ["Si", 0.4974, 0.5101, 0.6], ["Si", 0.6686, 0.8395, 0.597], ["Si", 0.4935, 0.9986, 0.6002], ["Si", 0.6675, 0.3411, 0.6016], ["Si", 0.8296, 0.6736, 0.5992], ["Si", 0.8336, 0.1699, 0.5974], ["C", 0.1649, 0.6681, 0.5844], ["C", 0.3305, 0.0003, 0.5846], ["C", 0.1682, 0.1713, 0.5842], ["C", 0.3306, 0.5017, 0.5846], ["C", 0.4968, 0.8341, 0.5858], ["C", 0.4997, 0.3387, 0.5872], ["C", 0.6646, 0.6698, 0.5842], ["C", 0.8358, 0.0052, 0.5842], ["C", 0.663, 0.1694, 0.587], ["C", 0.8324, 0.505, 0.5859], ["C", 0.998, 0.8375, 0.5854], ["C", 0.9992, 0.3351, 0.5835], ["Si", 0.1667, 0.6669, 0.5435], ["Si", 0.3329, 0.9999, 0.5437], ["Si", 0.167, 0.1674, 0.5435], ["Si", 0.3331, 0.5004, 0.5437], ["Si", 0.499, 0.8333, 0.5442], ["Si", 0.5002, 0.3346, 0.5447], ["Si", 0.6661, 0.6667, 0.5436], ["Si", 0.8342, 0.0009, 0.5434], ["Si", 0.6654, 0.1672, 0.5446], ["Si", 0.8327, 0.5008, 0.5442], ["Si", 0.9994, 0.834, 0.544], ["Si", 0.0001, 0.3335, 0.543], ["C", 0.1667, 0.5, 0.5301], ["C", 0.3333, 0.8333, 0.5301], ["C", 0.1667, 1.0, 0.5301], ["C", 0.3333, 0.3333, 0.5301], ["C", 0.5, 0.6667, 0.5301], ["C", 0.5, 0.1667, 0.5301], ["C", 0.6667, 0.5, 0.5301], ["C", 0.8333, 0.8333, 0.5301], ["C", 0.6667, 1.0, 0.5301], ["C", 0.8333, 0.3333, 0.5301], ["C", 0.0, 0.6667, 0.5301], ["C", 0.0, 0.1667, 0.5301], ["Si", 0.1667, 0.5, 0.4887], ["Si", 0.3333, 0.8333, 0.4887], ["Si", 0.1667, 1.0, 0.4887], ["Si", 0.3333, 0.3333, 0.4887], ["Si", 0.5, 0.6667, 0.4887], ["Si", 0.5, 0.1667, 0.4887], ["Si", 0.6667, 0.5, 0.4887], ["Si", 0.8333, 0.8333, 0.4887], ["Si", 0.6667, 1.0, 0.4887], ["Si", 0.8333, 0.3333, 0.4887], ["Si", 0.0, 0.6667, 0.4887], ["Si", 0.0, 0.1667, 0.4887], ["C", 0.1667, 0.6667, 0.4749], ["C", 0.3333, 0.0, 0.4749], ["C", 0.1667, 0.1667, 0.4749], ["C", 0.3333, 0.5, 0.4749], ["C", 0.5, 0.8333, 0.4749], ["C", 0.5, 0.3333, 0.4749], ["C", 0.6667, 0.6667, 0.4749], ["C", 0.8333, 0.0, 0.4749], ["C", 0.6667, 0.1667, 0.4749], ["C", 0.8333, 0.5, 0.4749], ["C", 0.0, 0.8333, 0.4749], ["C", 0.0, 0.3333, 0.4749], ["Si", 0.1667, 0.6667, 0.4337], ["Si", 0.3333, 0.0, 0.4337], ["Si", 0.1667, 0.1667, 0.4337], ["Si", 0.3333, 0.5, 0.4337], ["Si", 0.5, 0.8333, 0.4337], ["Si", 0.5, 0.3333, 0.4337], ["Si", 0.6667, 0.6667, 0.4337], ["Si", 0.8333, 0.0, 0.4337], ["Si", 0.6667, 0.1667, 0.4337], ["Si", 0.8333, 0.5, 0.4337], ["Si", 0.0, 0.8333, 0.4337], ["Si", 0.0, 0.3333, 0.4337], ["C", 1.0, 0.5, 0.42], ["C", 0.1667, 0.8333, 0.42], ["C", 0.0, 0.0, 0.42], ["C", 0.1667, 0.3333, 0.42], ["C", 0.3333, 0.6667, 0.42], ["C", 0.3333, 0.1667, 0.42], ["C", 0.5, 0.5, 0.42], ["C", 0.6667, 0.8333, 0.42], ["C", 0.5, 1.0, 0.42], ["C", 0.6667, 0.3333, 0.42], ["C", 0.8333, 0.6667, 0.42], ["C", 0.8333, 0.1667, 0.42], ["Si", 1.0, 0.5, 0.3787], ["Si", 0.1667, 0.8333, 0.3787], ["Si", 0.0, 0.0, 0.3787], ["Si", 0.1667, 0.3333, 0.3787], ["Si", 0.3333, 0.6667, 0.3787], ["Si", 0.3333, 0.1667, 0.3787], ["Si", 0.5, 0.5, 0.3787], ["Si", 0.6667, 0.8333, 0.3787], ["Si", 0.5, 1.0, 0.3787], ["Si", 0.6667, 0.3333, 0.3787], ["Si", 0.8333, 0.6667, 0.3787], ["Si", 0.8333, 0.1667, 0.3787], ["C", 0.1667, 0.6667, 0.3649], ["C", 0.3333, 0.0, 0.3649], ["C", 0.1667, 0.1667, 0.3649], ["C", 0.3333, 0.5, 0.3649], ["C", 0.5, 0.8333, 0.3649], ["C", 0.5, 0.3333, 0.3649], ["C", 0.6667, 0.6667, 0.3649], ["C", 0.8333, 0.0, 0.3649], ["C", 0.6667, 0.1667, 0.3649], ["C", 0.8333, 0.5, 0.3649], ["C", 0.0, 0.8333, 0.3649], ["C", 0.0, 0.3333, 0.3649], ["H", 0.1667, 0.6667, 0.3415], ["H", 0.3333, 0.0, 0.3415], ["H", 0.1667, 0.1667, 0.3415], ["H", 0.3333, 0.5, 0.3415], ["H", 0.5, 0.8333, 0.3415], ["H", 0.5, 0.3333, 0.3415], ["H", 0.6667, 0.6667, 0.3415], ["H", 0.8333, 0.0, 0.3415], ["H", 0.6667, 0.1667, 0.3415], ["H", 0.8333, 0.5, 0.3415], ["H", 0.0, 0.8333, 0.3415], ["H", 0.0, 0.3333, 0.3415], ["Si", 0.9965, 0.5048, 0.9997], ["Si", 0.1671, 0.8353, 0.9994], ["Si", 0.002, 0.0062, 0.9994], ["Si", 0.1677, 0.337, 0.9998], ["Si", 0.3296, 0.6664, 0.9984], ["Si", 0.3293, 0.1651, 0.9987], ["Si", 0.4988, 0.5061, 0.9995], ["Si", 0.6704, 0.8371, 0.0004], ["Si", 0.498, 0.0036, 0.9991], ["Si", 0.6669, 0.3347, 0.0003], ["Si", 0.8284, 0.6652, 0.0005], ["Si", 0.8303, 0.1678, 0.9998], ["C", 0.1654, 0.6683, 0.0135], ["C", 0.3323, 0.0017, 0.0136], ["C", 0.168, 0.1707, 0.014], ["C", 0.3325, 0.5032, 0.0137], ["C", 0.4989, 0.8353, 0.0119], ["C", 0.4979, 0.3352, 0.0118], ["C", 0.6649, 0.6684, 0.0146], ["C", 0.8346, 0.0039, 0.0138], ["C", 0.6641, 0.1673, 0.0141], ["C", 0.8309, 0.5007, 0.0146], ["C", 0.9985, 0.8347, 0.0124], ["C", 0.9989, 0.3365, 0.0124], ["Si", 0.1665, 0.6669, 0.0547], ["Si", 0.3332, 0.0004, 0.0547], ["Si", 0.1672, 0.1675, 0.0548], ["Si", 0.3333, 0.5007, 0.0548], ["Si", 0.4995, 0.8336, 0.0542], ["Si", 0.4993, 0.3336, 0.0542], ["Si", 0.6662, 0.6667, 0.0552], ["Si", 0.8338, 0.0008, 0.0549], ["Si", 0.666, 0.1665, 0.055], ["Si", 0.833, 0.5, 0.0553], ["Si", 0.9998, 0.8336, 0.0544], ["Si", 0.9999, 0.3339, 0.0544], ["C", 0.1667, 0.5, 0.0686], ["C", 0.3333, 0.8333, 0.0686], ["C", 0.1667, 1.0, 0.0686], ["C", 0.3333, 0.3333, 0.0686], ["C", 0.5, 0.6667, 0.0686], ["C", 0.5, 0.1667, 0.0686], ["C", 0.6667, 0.5, 0.0686], ["C", 0.8333, 0.8333, 0.0686], ["C", 0.6667, 1.0, 0.0686], ["C", 0.8333, 0.3333, 0.0686], ["C", 0.0, 0.6667, 0.0686], ["C", 0.0, 0.1667, 0.0686], ["Si", 0.1667, 0.5, 0.11], ["Si", 0.3333, 0.8333, 0.11], ["Si", 0.1667, 1.0, 0.11], ["Si", 0.3333, 0.3333, 0.11], ["Si", 0.5, 0.6667, 0.11], ["Si", 0.5, 0.1667, 0.11], ["Si", 0.6667, 0.5, 0.11], ["Si", 0.8333, 0.8333, 0.11], ["Si", 0.6667, 1.0, 0.11], ["Si", 0.8333, 0.3333, 0.11], ["Si", 0.0, 0.6667, 0.11], ["Si", 0.0, 0.1667, 0.11], ["C", 0.1667, 0.6667, 0.1238], ["C", 0.3333, 0.0, 0.1238], ["C", 0.1667, 0.1667, 0.1238], ["C", 0.3333, 0.5, 0.1238], ["C", 0.5, 0.8333, 0.1238], ["C", 0.5, 0.3333, 0.1238], ["C", 0.6667, 0.6667, 0.1238], ["C", 0.8333, 0.0, 0.1238], ["C", 0.6667, 0.1667, 0.1238], ["C", 0.8333, 0.5, 0.1238], ["C", 0.0, 0.8333, 0.1238], ["C", 0.0, 0.3333, 0.1238], ["Si", 0.1667, 0.6667, 0.165], ["Si", 0.3333, 0.0, 0.165], ["Si", 0.1667, 0.1667, 0.165], ["Si", 0.3333, 0.5, 0.165], ["Si", 0.5, 0.8333, 0.165], ["Si", 0.5, 0.3333, 0.165], ["Si", 0.6667, 0.6667, 0.165], ["Si", 0.8333, 0.0, 0.165], ["Si", 0.6667, 0.1667, 0.165], ["Si", 0.8333, 0.5, 0.165], ["Si", 0.0, 0.8333, 0.165], ["Si", 0.0, 0.3333, 0.165], ["C", 1.0, 0.5, 0.1787], ["C", 0.1667, 0.8333, 0.1787], ["C", 0.0, 0.0, 0.1787], ["C", 0.1667, 0.3333, 0.1787], ["C", 0.3333, 0.6667, 0.1787], ["C", 0.3333, 0.1667, 0.1787], ["C", 0.5, 0.5, 0.1787], ["C", 0.6667, 0.8333, 0.1787], ["C", 0.5, 1.0, 0.1787], ["C", 0.6667, 0.3333, 0.1787], ["C", 0.8333, 0.6667, 0.1787], ["C", 0.8333, 0.1667, 0.1787], ["Si", 1.0, 0.5, 0.22], ["Si", 0.1667, 0.8333, 0.22], ["Si", 0.0, 0.0, 0.22], ["Si", 0.1667, 0.3333, 0.22], ["Si", 0.3333, 0.6667, 0.22], ["Si", 0.3333, 0.1667, 0.22], ["Si", 0.5, 0.5, 0.22], ["Si", 0.6667, 0.8333, 0.22], ["Si", 0.5, 1.0, 0.22], ["Si", 0.6667, 0.3333, 0.22], ["Si", 0.8333, 0.6667, 0.22], ["Si", 0.8333, 0.1667, 0.22], ["C", 0.1667, 0.6667, 0.2338], ["C", 0.3333, 0.0, 0.2338], ["C", 0.1667, 0.1667, 0.2338], ["C", 0.3333, 0.5, 0.2338], ["C", 0.5, 0.8333, 0.2338], ["C", 0.5, 0.3333, 0.2338], ["C", 0.6667, 0.6667, 0.2338], ["C", 0.8333, 0.0, 0.2338], ["C", 0.6667, 0.1667, 0.2338], ["C", 0.8333, 0.5, 0.2338], ["C", 0.0, 0.8333, 0.2338], ["C", 0.0, 0.3333, 0.2338], ["H", 0.1667, 0.6667, 0.2572], ["H", 0.3333, 0.0, 0.2572], ["H", 0.1667, 0.1667, 0.2572], ["H", 0.3333, 0.5, 0.2572], ["H", 0.5, 0.8333, 0.2572], ["H", 0.5, 0.3333, 0.2572], ["H", 0.6667, 0.6667, 0.2572], ["H", 0.8333, 0.0, 0.2572], ["H", 0.6667, 0.1667, 0.2572], ["H", 0.8333, 0.5, 0.2572], ["H", 0.0, 0.8333, 0.2572], ["H", 0.0, 0.3333, 0.2572], ["O", 0.5058, 0.0196, 0.8574], ["O", 0.5169, 0.6751, 0.9196], ["Ti", 0.1168, 0.6516, 0.6616], ["Ti", 0.4931, 0.4315, 0.7135], ["Ti", 0.4972, 0.8889, 0.6872], ["O", 0.8051, 0.1976, 0.8518], ["O", 0.6808, 0.3345, 0.9644], ["O", 0.4663, 0.9862, 0.6355], ["O", 0.948, 0.6066, 0.6778], ["O", 0.1444, 0.5935, 0.845], ["O", 0.8869, 0.5483, 0.8641], ["O", 0.6523, 0.5606, 0.6827], ["O", 0.3088, 0.9917, 0.7469], ["O", 0.2781, 0.8361, 0.914], ["O", 0.183, 0.8375, 0.9638], ["Ti", 0.7142, 0.4889, 0.8382], ["O", 0.8149, 0.6877, 0.6347], ["O", 0.3064, 0.4287, 0.7678], ["Ti", 0.8163, 0.4912, 0.9381], ["O", 0.3414, 0.1802, 0.7971], ["O", 0.0127, 0.1813, 0.6831], ["O", 0.6943, 0.0711, 0.9077], ["O", 0.4655, 0.975, 0.793], ["Ti", 0.1624, 0.1773, 0.9398], ["Ti", 0.3483, 0.5295, 0.6656], ["O", 0.317, 0.1449, 0.6341], ["O", 0.2777, 0.8034, 0.679], ["O", 0.9126, 0.2382, 0.7336], ["O", 0.8416, 0.3327, 0.6813], ["Ti", 0.3335, 0.0074, 0.9322], ["Ta", 0.7058, 0.7391, 0.6622], ["O", 0.767, 0.332, 0.9132], ["O", 0.6204, 0.4613, 0.8026], ["Ta", 0.981, 0.3196, 0.661], ["O", 0.9846, 0.5238, 0.9641], ["O", 0.1962, 0.0361, 0.6813], ["Ti", 0.5537, 0.9284, 0.7578], ["O", 0.8105, 0.1627, 0.9644], ["Ti", 0.6729, 0.1565, 0.9394], ["O", 0.1524, 0.4984, 0.6775], ["Ti", 0.2977, 0.5571, 0.8495], ["O", 0.4501, 0.834, 0.7241], ["Ta", 0.8612, 0.0508, 0.713], ["O", 0.3855, 0.5389, 0.7122], ["O", 0.6792, 0.3653, 0.6374], ["O", 0.6908, 0.8558, 0.6319], ["Ti", 0.7462, 0.4423, 0.6743], ["O", 0.9886, 0.0173, 0.7378], ["Ti", 0.3333, 0.5876, 0.748], ["O", 0.8327, 0.4693, 0.7565], ["Ti", 0.1469, 0.6778, 0.9353], ["O", 0.443, 0.7354, 0.8358], ["O", 0.3139, 0.1468, 0.9626], ["Ti", 0.9149, 0.1598, 0.825], ["O", 0.3026, 0.6427, 0.6348], ["O", 0.3876, 0.2609, 0.7313], ["O", 0.4568, 0.0552, 0.6885], ["O", 0.4934, 0.1306, 0.9127], ["Ta", 0.2756, 0.9918, 0.7859], ["O", 0.018, 0.1448, 0.9123], ["O", 0.8026, 0.6428, 0.9651], ["O", 0.0762, 0.927, 0.7867], ["Ti", 0.7346, 0.562, 0.7726], ["Ti", 0.4736, 0.1488, 0.7238], ["O", 0.1577, 0.5278, 0.92], ["Ta", 0.0119, 0.0028, 0.8883], ["O", 0.231, 0.8531, 0.8218], ["O", 0.8537, 0.1876, 0.6326], ["O", 0.8434, 0.8395, 0.904], ["O", 0.9956, 0.0862, 0.8531], ["Ti", 0.658, 0.6845, 0.9411], ["O", 0.5942, 0.1167, 0.7456], ["O", 0.7384, 0.9567, 0.7494], ["O", 0.6217, 0.3204, 0.8582], ["Ti", 0.4236, 0.8881, 0.8295], ["O", 0.4962, 0.546, 0.6348], ["O", 0.3269, 0.5281, 0.8846], ["O", 0.3114, 0.6514, 0.9628], ["O", 0.158, 0.8202, 0.6339], ["O", 0.0622, 0.1634, 0.794], ["Ta", 0.9495, 0.3865, 0.7601], ["O", 0.0206, 0.0323, 0.9646], ["O", 0.8026, 0.7591, 0.7764], ["O", 0.8276, 0.8777, 0.6888], ["Ta", 0.6588, 0.181, 0.8776], ["O", 0.1588, 0.3327, 0.6339], ["Ta", 0.0412, 0.6918, 0.8398], ["O", 0.7001, 0.6241, 0.8586], ["O", 0.0037, 0.4883, 0.6327], ["O", 0.0197, 0.8275, 0.8651], ["O", 0.5165, 0.7278, 0.6743], ["O", 0.027, 0.0332, 0.6342], ["Ti", 0.2566, 0.2988, 0.7964], ["O", 0.7025, 0.553, 0.9162], ["O", 0.6109, 0.5348, 0.7435], ["O", 0.1371, 0.5387, 0.7517], ["Ti", 0.8364, 0.6701, 0.8881], ["O", 0.1818, 0.0371, 0.9113], ["O", 0.9026, 0.6151, 0.8109], ["Ti", 0.1746, 0.163, 0.6604], ["O", 0.266, 0.3955, 0.8286], ["O", 0.6892, 0.0172, 0.6929], ["Ta", 0.9151, 0.9587, 0.7761], ["O", 0.4985, 0.021, 0.9628], ["O", 0.3293, 0.3512, 0.6749], ["Ta", 0.326, 0.5151, 0.929], ["O", 0.9328, 0.316, 0.7976], ["O", 0.9723, 0.6454, 0.9171], ["O", 0.4993, 0.5301, 0.9635], ["O", 0.1823, 0.3426, 0.9639], ["O", 0.4515, 0.735, 0.7719], ["O", 0.7988, 0.9997, 0.8055], ["Ti", 0.3105, 0.9809, 0.6599], ["O", 0.6879, 0.8336, 0.965], ["O", 0.3098, 0.3369, 0.9201], ["O", 0.6079, 0.3316, 0.7023]]}, "structure_after_r2scan": {"lattice_angstrom": [[9.228, 5.328, 0.0], [-9.228, 5.328, 0.0], [0.0, 0.0, 45.773]], "sites_fractional": [["Si", 0.0001, 0.4966, 0.5971], ["Si", 0.1643, 0.8298, 0.5983], ["Si", 0.0045, 0.0047, 0.5995], ["Si", 0.1671, 0.3331, 0.5973], ["Si", 0.3293, 0.6623, 0.5987], ["Si", 0.3326, 0.1636, 0.5984], ["Si", 0.4986, 0.5049, 0.5988], ["Si", 0.6679, 0.8356, 0.5977], ["Si", 0.4957, 0.9981, 0.5994], ["Si", 0.6693, 0.3374, 0.6013], ["Si", 0.8305, 0.6699, 0.599], ["Si", 0.8348, 0.1668, 0.5975], ["C", 0.1652, 0.6653, 0.5844], ["C", 0.331, 0.9976, 0.5846], ["C", 0.1693, 0.1682, 0.5844], ["C", 0.3322, 0.4993, 0.5842], ["C", 0.4982, 0.8325, 0.5858], ["C", 0.501, 0.3351, 0.5871], ["C", 0.6656, 0.6675, 0.5843], ["C", 0.8355, 0.0011, 0.5849], ["C", 0.6653, 0.1675, 0.5867], ["C", 0.8337, 0.5023, 0.5861], ["C", 0.9995, 0.8344, 0.5859], ["C", 0.0003, 0.3321, 0.5836], ["Si", 0.1665, 0.6665, 0.5435], ["Si", 0.3326, 0.9993, 0.5436], ["Si", 0.1671, 0.1668, 0.5435], ["Si", 0.3332, 0.4998, 0.5434], ["Si", 0.4993, 0.833, 0.5441], ["Si", 0.5003, 0.3337, 0.5445], ["Si", 0.6663, 0.6666, 0.5435], ["Si", 0.8341, 0.0002, 0.5437], ["Si", 0.666, 0.167, 0.5444], ["Si", 0.833, 0.5004, 0.5442], ["Si", 0.9998, 0.8336, 0.5441], ["Si", 0.0003, 0.3331, 0.543], ["C", 0.1667, 0.5, 0.5301], ["C", 0.3333, 0.8333, 0.5301], ["C", 0.1667, 1.0, 0.5301], ["C", 0.3333, 0.3333, 0.5301], ["C", 0.5, 0.6667, 0.5301], ["C", 0.5, 0.1667, 0.5301], ["C", 0.6667, 0.5, 0.5301], ["C", 0.8333, 0.8333, 0.5301], ["C", 0.6667, 1.0, 0.5301], ["C", 0.8333, 0.3333, 0.5301], ["C", 0.0, 0.6667, 0.5301], ["C", 0.0, 0.1667, 0.5301], ["Si", 0.1667, 0.5, 0.4887], ["Si", 0.3333, 0.8333, 0.4887], ["Si", 0.1667, 1.0, 0.4887], ["Si", 0.3333, 0.3333, 0.4887], ["Si", 0.5, 0.6667, 0.4887], ["Si", 0.5, 0.1667, 0.4887], ["Si", 0.6667, 0.5, 0.4887], ["Si", 0.8333, 0.8333, 0.4887], ["Si", 0.6667, 1.0, 0.4887], ["Si", 0.8333, 0.3333, 0.4887], ["Si", 0.0, 0.6667, 0.4887], ["Si", 0.0, 0.1667, 0.4887], ["C", 0.1667, 0.6667, 0.4749], ["C", 0.3333, 0.0, 0.4749], ["C", 0.1667, 0.1667, 0.4749], ["C", 0.3333, 0.5, 0.4749], ["C", 0.5, 0.8333, 0.4749], ["C", 0.5, 0.3333, 0.4749], ["C", 0.6667, 0.6667, 0.4749], ["C", 0.8333, 0.0, 0.4749], ["C", 0.6667, 0.1667, 0.4749], ["C", 0.8333, 0.5, 0.4749], ["C", 0.0, 0.8333, 0.4749], ["C", 0.0, 0.3333, 0.4749], ["Si", 0.1667, 0.6667, 0.4337], ["Si", 0.3333, 0.0, 0.4337], ["Si", 0.1667, 0.1667, 0.4337], ["Si", 0.3333, 0.5, 0.4337], ["Si", 0.5, 0.8333, 0.4337], ["Si", 0.5, 0.3333, 0.4337], ["Si", 0.6667, 0.6667, 0.4337], ["Si", 0.8333, 0.0, 0.4337], ["Si", 0.6667, 0.1667, 0.4337], ["Si", 0.8333, 0.5, 0.4337], ["Si", 0.0, 0.8333, 0.4337], ["Si", 0.0, 0.3333, 0.4337], ["C", 1.0, 0.5, 0.42], ["C", 0.1667, 0.8333, 0.42], ["C", 0.0, 0.0, 0.42], ["C", 0.1667, 0.3333, 0.42], ["C", 0.3333, 0.6667, 0.42], ["C", 0.3333, 0.1667, 0.42], ["C", 0.5, 0.5, 0.42], ["C", 0.6667, 0.8333, 0.42], ["C", 0.5, 1.0, 0.42], ["C", 0.6667, 0.3333, 0.42], ["C", 0.8333, 0.6667, 0.42], ["C", 0.8333, 0.1667, 0.42], ["Si", 1.0, 0.5, 0.3787], ["Si", 0.1667, 0.8333, 0.3787], ["Si", 0.0, 0.0, 0.3787], ["Si", 0.1667, 0.3333, 0.3787], ["Si", 0.3333, 0.6667, 0.3787], ["Si", 0.3333, 0.1667, 0.3787], ["Si", 0.5, 0.5, 0.3787], ["Si", 0.6667, 0.8333, 0.3787], ["Si", 0.5, 1.0, 0.3787], ["Si", 0.6667, 0.3333, 0.3787], ["Si", 0.8333, 0.6667, 0.3787], ["Si", 0.8333, 0.1667, 0.3787], ["C", 0.1667, 0.6667, 0.3649], ["C", 0.3333, 0.0, 0.3649], ["C", 0.1667, 0.1667, 0.3649], ["C", 0.3333, 0.5, 0.3649], ["C", 0.5, 0.8333, 0.3649], ["C", 0.5, 0.3333, 0.3649], ["C", 0.6667, 0.6667, 0.3649], ["C", 0.8333, 0.0, 0.3649], ["C", 0.6667, 0.1667, 0.3649], ["C", 0.8333, 0.5, 0.3649], ["C", 0.0, 0.8333, 0.3649], ["C", 0.0, 0.3333, 0.3649], ["H", 0.1667, 0.6667, 0.3415], ["H", 0.3333, 0.0, 0.3415], ["H", 0.1667, 0.1667, 0.3415], ["H", 0.3333, 0.5, 0.3415], ["H", 0.5, 0.8333, 0.3415], ["H", 0.5, 0.3333, 0.3415], ["H", 0.6667, 0.6667, 0.3415], ["H", 0.8333, 0.0, 0.3415], ["H", 0.6667, 0.1667, 0.3415], ["H", 0.8333, 0.5, 0.3415], ["H", 0.0, 0.8333, 0.3415], ["H", 0.0, 0.3333, 0.3415], ["Si", 0.9976, 0.5012, 0.0004], ["Si", 0.1684, 0.832, 0.9997], ["Si", 0.0026, 0.0033, 0.9999], ["Si", 0.169, 0.3336, 0.0002], ["Si", 0.3305, 0.6633, 0.9992], ["Si", 0.3303, 0.1613, 0.9992], ["Si", 0.5, 0.5032, 0.9998], ["Si", 0.6718, 0.8339, 0.0005], ["Si", 0.499, 0.0003, 0.0], ["Si", 0.6676, 0.3314, 0.0008], ["Si", 0.8295, 0.662, 0.0006], ["Si", 0.8313, 0.1648, 0.0007], ["C", 0.1663, 0.6655, 0.0138], ["C", 0.3331, 0.9986, 0.0139], ["C", 0.1689, 0.1677, 0.0142], ["C", 0.3335, 0.5002, 0.0139], ["C", 0.5004, 0.8324, 0.012], ["C", 0.4987, 0.3326, 0.0118], ["C", 0.6661, 0.6658, 0.0146], ["C", 0.8352, 0.0009, 0.014], ["C", 0.665, 0.1648, 0.0145], ["C", 0.8318, 0.4981, 0.0147], ["C", 0.9995, 0.8321, 0.0123], ["C", 0.0003, 0.3337, 0.0127], ["Si", 0.1666, 0.6664, 0.0549], ["Si", 0.3332, 0.9998, 0.0549], ["Si", 0.1673, 0.167, 0.055], ["Si", 0.3334, 0.5001, 0.0549], ["Si", 0.4998, 0.833, 0.0544], ["Si", 0.4993, 0.3331, 0.0543], ["Si", 0.6664, 0.6663, 0.0553], ["Si", 0.8338, 0.0001, 0.055], ["Si", 0.6661, 0.1661, 0.0553], ["Si", 0.833, 0.4996, 0.0554], ["Si", 0.9999, 0.833, 0.0544], ["Si", 0.0001, 0.3334, 0.0546], ["C", 0.1667, 0.5, 0.0686], ["C", 0.3333, 0.8333, 0.0686], ["C", 0.1667, 1.0, 0.0686], ["C", 0.3333, 0.3333, 0.0686], ["C", 0.5, 0.6667, 0.0686], ["C", 0.5, 0.1667, 0.0686], ["C", 0.6667, 0.5, 0.0686], ["C", 0.8333, 0.8333, 0.0686], ["C", 0.6667, 1.0, 0.0686], ["C", 0.8333, 0.3333, 0.0686], ["C", 0.0, 0.6667, 0.0686], ["C", 0.0, 0.1667, 0.0686], ["Si", 0.1667, 0.5, 0.11], ["Si", 0.3333, 0.8333, 0.11], ["Si", 0.1667, 1.0, 0.11], ["Si", 0.3333, 0.3333, 0.11], ["Si", 0.5, 0.6667, 0.11], ["Si", 0.5, 0.1667, 0.11], ["Si", 0.6667, 0.5, 0.11], ["Si", 0.8333, 0.8333, 0.11], ["Si", 0.6667, 1.0, 0.11], ["Si", 0.8333, 0.3333, 0.11], ["Si", 0.0, 0.6667, 0.11], ["Si", 0.0, 0.1667, 0.11], ["C", 0.1667, 0.6667, 0.1238], ["C", 0.3333, 0.0, 0.1238], ["C", 0.1667, 0.1667, 0.1238], ["C", 0.3333, 0.5, 0.1238], ["C", 0.5, 0.8333, 0.1238], ["C", 0.5, 0.3333, 0.1238], ["C", 0.6667, 0.6667, 0.1238], ["C", 0.8333, 0.0, 0.1238], ["C", 0.6667, 0.1667, 0.1238], ["C", 0.8333, 0.5, 0.1238], ["C", 0.0, 0.8333, 0.1238], ["C", 0.0, 0.3333, 0.1238], ["Si", 0.1667, 0.6667, 0.165], ["Si", 0.3333, 0.0, 0.165], ["Si", 0.1667, 0.1667, 0.165], ["Si", 0.3333, 0.5, 0.165], ["Si", 0.5, 0.8333, 0.165], ["Si", 0.5, 0.3333, 0.165], ["Si", 0.6667, 0.6667, 0.165], ["Si", 0.8333, 0.0, 0.165], ["Si", 0.6667, 0.1667, 0.165], ["Si", 0.8333, 0.5, 0.165], ["Si", 0.0, 0.8333, 0.165], ["Si", 0.0, 0.3333, 0.165], ["C", 1.0, 0.5, 0.1787], ["C", 0.1667, 0.8333, 0.1787], ["C", 0.0, 0.0, 0.1787], ["C", 0.1667, 0.3333, 0.1787], ["C", 0.3333, 0.6667, 0.1787], ["C", 0.3333, 0.1667, 0.1787], ["C", 0.5, 0.5, 0.1787], ["C", 0.6667, 0.8333, 0.1787], ["C", 0.5, 1.0, 0.1787], ["C", 0.6667, 0.3333, 0.1787], ["C", 0.8333, 0.6667, 0.1787], ["C", 0.8333, 0.1667, 0.1787], ["Si", 1.0, 0.5, 0.22], ["Si", 0.1667, 0.8333, 0.22], ["Si", 0.0, 0.0, 0.22], ["Si", 0.1667, 0.3333, 0.22], ["Si", 0.3333, 0.6667, 0.22], ["Si", 0.3333, 0.1667, 0.22], ["Si", 0.5, 0.5, 0.22], ["Si", 0.6667, 0.8333, 0.22], ["Si", 0.5, 1.0, 0.22], ["Si", 0.6667, 0.3333, 0.22], ["Si", 0.8333, 0.6667, 0.22], ["Si", 0.8333, 0.1667, 0.22], ["C", 0.1667, 0.6667, 0.2338], ["C", 0.3333, 0.0, 0.2338], ["C", 0.1667, 0.1667, 0.2338], ["C", 0.3333, 0.5, 0.2338], ["C", 0.5, 0.8333, 0.2338], ["C", 0.5, 0.3333, 0.2338], ["C", 0.6667, 0.6667, 0.2338], ["C", 0.8333, 0.0, 0.2338], ["C", 0.6667, 0.1667, 0.2338], ["C", 0.8333, 0.5, 0.2338], ["C", 0.0, 0.8333, 0.2338], ["C", 0.0, 0.3333, 0.2338], ["H", 0.1667, 0.6667, 0.2572], ["H", 0.3333, 0.0, 0.2572], ["H", 0.1667, 0.1667, 0.2572], ["H", 0.3333, 0.5, 0.2572], ["H", 0.5, 0.8333, 0.2572], ["H", 0.5, 0.3333, 0.2572], ["H", 0.6667, 0.6667, 0.2572], ["H", 0.8333, 0.0, 0.2572], ["H", 0.6667, 0.1667, 0.2572], ["H", 0.8333, 0.5, 0.2572], ["H", 0.0, 0.8333, 0.2572], ["H", 0.0, 0.3333, 0.2572], ["O", 0.5205, 0.993, 0.859], ["O", 0.522, 0.6697, 0.9203], ["Ti", 0.1211, 0.6425, 0.6614], ["Ti", 0.5192, 0.4269, 0.7166], ["Ti", 0.489, 0.8594, 0.6923], ["O", 0.8193, 0.1767, 0.8538], ["O", 0.6819, 0.3275, 0.9649], ["O", 0.4718, 0.9908, 0.6349], ["O", 0.9535, 0.5963, 0.6781], ["O", 0.1525, 0.5731, 0.8486], ["O", 0.8948, 0.5293, 0.8655], ["O", 0.6564, 0.5452, 0.6828], ["O", 0.3248, 0.9827, 0.7493], ["O", 0.2845, 0.8242, 0.9151], ["O", 0.1864, 0.8304, 0.9641], ["Ti", 0.7259, 0.4648, 0.8394], ["O", 0.8148, 0.6794, 0.6348], ["O", 0.3401, 0.4232, 0.7764], ["Ti", 0.8182, 0.4797, 0.939], ["O", 0.3533, 0.1589, 0.8017], ["O", 0.0117, 0.1661, 0.6832], ["O", 0.7016, 0.0559, 0.91], ["O", 0.4789, 0.9581, 0.7952], ["Ti", 0.166, 0.1684, 0.9405], ["Ti", 0.3457, 0.5131, 0.6616], ["O", 0.3218, 0.1419, 0.6344], ["O", 0.2863, 0.7918, 0.6792], ["O", 0.9292, 0.2192, 0.735], ["O", 0.8497, 0.3217, 0.6825], ["Ti", 0.3394, 0.9962, 0.9333], ["Ta", 0.7026, 0.7231, 0.6622], ["O", 0.7717, 0.3187, 0.914], ["O", 0.6408, 0.4386, 0.8028], ["Ta", 0.9858, 0.309, 0.6612], ["O", 0.9868, 0.5166, 0.9647], ["O", 0.208, 0.0296, 0.6817], ["Ti", 0.568, 0.9136, 0.7603], ["O", 0.8132, 0.1582, 0.9652], ["Ti", 0.6756, 0.148, 0.9404], ["O", 0.1583, 0.4899, 0.6774], ["Ti", 0.3008, 0.5301, 0.8515], ["O", 0.4447, 0.8036, 0.729], ["Ta", 0.8676, 0.0325, 0.7137], ["O", 0.413, 0.5236, 0.7214], ["O", 0.6827, 0.3556, 0.6374], ["O", 0.6804, 0.8403, 0.6332], ["Ti", 0.7524, 0.4298, 0.674], ["O", 0.9908, 0.9894, 0.7377], ["Ti", 0.3603, 0.575, 0.7545], ["O", 0.8599, 0.4534, 0.7582], ["Ti", 0.1524, 0.6662, 0.9364], ["O", 0.4479, 0.706, 0.8373], ["O", 0.3145, 0.138, 0.9632], ["Ti", 0.9319, 0.1432, 0.8266], ["O", 0.3055, 0.637, 0.6339], ["O", 0.4101, 0.2533, 0.7343], ["O", 0.4623, 0.0331, 0.6909], ["O", 0.4985, 0.1151, 0.9129], ["Ta", 0.2888, 0.9746, 0.7882], ["O", 0.0235, 0.1301, 0.9116], ["O", 0.8039, 0.636, 0.9652], ["O", 0.0894, 0.91, 0.7881], ["Ti", 0.7656, 0.5477, 0.7751], ["Ti", 0.4897, 0.1383, 0.7254], ["O", 0.1651, 0.5172, 0.921], ["Ta", 0.021, 0.9857, 0.8893], ["O", 0.244, 0.8319, 0.8235], ["O", 0.8555, 0.1803, 0.633], ["O", 0.8491, 0.8233, 0.9048], ["O", 0.0124, 0.0663, 0.8532], ["Ti", 0.6694, 0.6854, 0.9407], ["O", 0.607, 0.1028, 0.7477], ["O", 0.7516, 0.9424, 0.7518], ["O", 0.6303, 0.2957, 0.8588], ["Ti", 0.4356, 0.8624, 0.8308], ["O", 0.4949, 0.5309, 0.6342], ["O", 0.336, 0.5132, 0.8866], ["O", 0.3121, 0.6457, 0.9634], ["O", 0.1651, 0.8159, 0.6347], ["O", 0.0752, 0.1452, 0.7935], ["Ta", 0.9722, 0.3676, 0.7621], ["O", 0.0217, 0.0281, 0.9649], ["O", 0.8157, 0.7415, 0.7796], ["O", 0.8288, 0.8599, 0.6885], ["Ta", 0.6702, 0.1592, 0.8787], ["O", 0.1664, 0.3317, 0.6338], ["Ta", 0.0528, 0.6736, 0.8417], ["O", 0.7051, 0.5989, 0.8585], ["O", 0.0066, 0.4814, 0.633], ["O", 0.0278, 0.8089, 0.8662], ["O", 0.507, 0.6987, 0.6769], ["O", 0.0296, 0.027, 0.6346], ["Ti", 0.2667, 0.2751, 0.8009], ["O", 0.7052, 0.5407, 0.9165], ["O", 0.6506, 0.5226, 0.7444], ["O", 0.1617, 0.5194, 0.7566], ["Ti", 0.8403, 0.652, 0.8886], ["O", 0.1881, 0.0233, 0.9125], ["O", 0.9203, 0.5969, 0.8117], ["Ti", 0.1795, 0.1517, 0.6607], ["O", 0.2524, 0.3534, 0.8341], ["O", 0.6846, 0.9893, 0.6977], ["Ta", 0.9265, 0.94, 0.777], ["O", 0.4999, 0.0158, 0.9637], ["O", 0.3223, 0.3424, 0.676], ["Ta", 0.3342, 0.5063, 0.9312], ["O", 0.9507, 0.2995, 0.7999], ["O", 0.9755, 0.6318, 0.9176], ["O", 0.5023, 0.527, 0.9637], ["O", 0.1859, 0.336, 0.9643], ["O", 0.4856, 0.7296, 0.7769], ["O", 0.8144, 0.983, 0.8072], ["Ti", 0.3243, 0.9746, 0.6601], ["O", 0.6934, 0.8293, 0.9651], ["O", 0.3178, 0.328, 0.9218], ["O", 0.619, 0.3151, 0.7022]]}, "definitions": "The barrier for holes is the channel's valence edge less the insulator's, and that for electrons is the insulator's conduction edge less the channel's. By our own rule, the glass's valence edge passes over one filled level for every 20 anions, which in oxides usually puts it 0.2 to 0.7 eV under the highest, and with nitrogen can put it further. Its conduction edge passes over up to as many empty levels that are spread over fewer than ten atoms.", "run_times": ["r²SCAN and HSE06 on the channel's crystal (8 atoms): 8 s on 16 vCPUs (Intel Xeon).", "melt, quench and vibrations of the glass with PET-MAD, 6 runs (104 atoms): 1,724 to 2,009 s each on 4 vCPUs (AMD EPYC).", "r²SCAN relaxation of the glass in the DFT code, 6 runs (104 atoms): 278 to 1,046 s each on 16 vCPUs (AMD EPYC, Intel Xeon).", "levels of the glass in the DFT code, once with HSE06 and twice with dielectric-dependent PBE0, 6 runs (104 atoms): 408 to 972 s each on 16 vCPUs (AMD EPYC, Intel Xeon).", "melt and quench of the insulator on the channel with PET-MAD, 10 runs (284 atoms): 1,342 to 14,908 s each on 16 vCPUs (AMD EPYC).", "r²SCAN relaxation of the stack in the DFT code, 10 runs (380 atoms): 251 to 681 s each on 16 vCPUs (AMD EPYC, Intel Xeon)."]}